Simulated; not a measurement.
{"material": "amorphous Sc₀.₈Ta₀.₂O₁.₇ on InSb", "family": "amorphous insulators on silicon, germanium and other cubic channels", "design": {"channel": "InSb", "host": "Sc", "guest": "Ta", "share": 0.2, "nitrogen": 0}, "what": "one periodic stack of amorphous Sc₀.₈Ta₀.₂O₁.₇ and InSb(001), with two interfaces", "formula": "In48Sc53Ta13O124Sb40", "method": "A stack is periodic, with two abrupt interfaces on InSb(001), and has no native oxide, interlayer, hydrogen or fixed charge. Both of the channel's faces end in In. The insulator has just enough extra anions to take the electrons of the faces' cut bonds. The insulator was melted and quenched between the faces by the learned potential PET-MAD, with every mass set to 25 u, under restraints that keep the channel whole, its back bonds free of anions, the anions apart and the film unpolarised. Then r²SCAN relaxed it for up to about eight steps at one k-point, with the channel's inner planes held, and lined up the two sides by the potentials at their atoms. The insulator's edges are medians over 6 cells of the glass alone, which PET-MAD quenched and r²SCAN relaxed. They are from PBE0 with 1/ε∞ of exact exchange, in one snapshot of PET-MAD's zero-point and 300 K vibrations. The channel's edges are HSE06's at r²SCAN's lattice, with the valence edge raised as spin–orbit coupling raises r²SCAN's. The code is our DFT code, but for the channel's lattice and spin–orbit shift and the glass's ε∞, which are VASP's.", "check_against_measurements": {"summary": "This method failed its check, against internal photoemission from one group on 12 channels and photoemission from seven groups on silicon. Between channels, a change in the insulator's conduction edge over the channel's valence edge was 0.68 eV off (root mean square), where 0.5 was allowed and predicting no change gives 0.70. A change of insulator was 0.69 eV off for electrons, against 0.64, and 0.87 for holes, against 0.92. Without silica, both were about twice as far off as predicting no change. Against internal photoemission, the conduction edges of insulators other than silica lay 0.5 eV too low on silicon, on average, and 0.5 eV too high on germanium. Barriers for holes were 0.7 eV too high on average, and Al₂O₃'s and HfO₂'s on silicon 0.9 to 2.3 eV too high. Nine of the alloy channels weren't compared, SiGe among them. The channel's gap, which the barrier for electrons subtracts, is unchecked, as are the density, the permittivity and the bonds.", "properties": {}}, "caveats": ["The potential feels no long-range field, and it sets where the ions near the interface end up, and so the interface's dipole. Melting eight pairs again in r²SCAN moved their mean barriers by up to 0.7 eV, and the standard errors leave that out.", "A stack has a gap if r²SCAN gives it over 0.3 eV at its one k-point. The others are averaged in, and the mean is unsound if they are the majority.", "By our own rule, a cell is partly crystallised if its cations' strongest Bragg peak is over half a perfect crystal's. Glassy ones have 0.15 to 0.4 of it, and some lie between.", "The hybrid's gaps of these glasses can miss those of real films by about 2 eV either way. Silica's is 9.9 eV against a measured 8.9 (Afanas'ev and Stesmans, 2000)."], "caution": "Some of these results are doubtful; see the notes after them.", "this_stack": {"electron_barrier_ev": 3.322, "hole_barrier_ev": 2.436, "r2scan_gap_at_one_k_point_ev": 0.942}, "mean_of_all_stacks": {"electron_barrier_ev": 3.161, "hole_barrier_ev": 2.598, "percent_with_a_gap": 100.0}, "partly_crystallised": false, "strongest_bragg_peak_of_the_cations": 0.185, "mean_atom_of_the_channel_faces": {"bonds_to_insulator_anions": 2.125, "bonds_to_insulator_cations": 0.25, "bonds_along_the_face": 0.0, "share_with_under_four_bonds": 0.062}, "largest_force_left_ev_angstrom": 0.113, "quench_ps": 13.8, "structure_from_learned_potential": {"lattice_angstrom": [[13.113, 0.0, 0.0], [0.0, 13.113, 0.0], [0.0, 0.0, 34.132]], "sites_fractional": [["In", 0.9615, 0.9843, 0.4535], ["In", 0.2658, 0.2274, 0.4848], ["In", 0.0613, 0.512, 0.4936], ["In", 0.2671, 0.7469, 0.4747], ["In", 0.4639, 0.9616, 0.4836], ["In", 0.8259, 0.2705, 0.5085], ["In", 0.491, 0.5011, 0.4716], ["In", 0.7878, 0.7546, 0.4799], ["Sb", 0.1381, 0.366, 0.4381], ["Sb", 0.3818, 0.1128, 0.4314], ["Sb", 0.125, 0.8652, 0.4293], ["Sb", 0.3778, 0.6271, 0.423], ["Sb", 0.6337, 0.3602, 0.4408], ["Sb", 0.8483, 0.1561, 0.4307], ["Sb", 0.6256, 0.8662, 0.44], ["Sb", 0.8991, 0.6087, 0.4367], ["In", 0.0021, 0.2544, 0.3854], ["In", 0.2472, 0.9978, 0.3836], ["In", 0.9953, 0.7411, 0.3834], ["In", 0.2444, 0.4934, 0.3837], ["In", 0.5082, 0.2564, 0.386], ["In", 0.738, 0.9987, 0.3871], ["In", 0.5093, 0.7584, 0.3829], ["In", 0.7475, 0.4941, 0.389], ["Sb", 0.125, 0.125, 0.3362], ["Sb", 0.375, 0.375, 0.3362], ["Sb", 0.125, 0.625, 0.3362], ["Sb", 0.375, 0.875, 0.3362], ["Sb", 0.625, 0.125, 0.3362], ["Sb", 0.875, 0.375, 0.3362], ["Sb", 0.625, 0.625, 0.3362], ["Sb", 0.875, 0.875, 0.3362], ["In", 0.0, 0.0, 0.2881], ["In", 0.25, 0.25, 0.2881], ["In", 0.0, 0.5, 0.2881], ["In", 0.25, 0.75, 0.2881], ["In", 0.5, 0.0, 0.2881], ["In", 0.75, 0.25, 0.2881], ["In", 0.5, 0.5, 0.2881], ["In", 0.75, 0.75, 0.2881], ["Sb", 0.125, 0.375, 0.2401], ["Sb", 0.375, 0.125, 0.2401], ["Sb", 0.125, 0.875, 0.2401], ["Sb", 0.375, 0.625, 0.2401], ["Sb", 0.625, 0.375, 0.2401], ["Sb", 0.875, 0.125, 0.2401], ["Sb", 0.625, 0.875, 0.2401], ["Sb", 0.875, 0.625, 0.2401], ["In", 0.0, 0.25, 0.1921], ["In", 0.25, 0.0, 0.1921], ["In", 0.0, 0.75, 0.1921], ["In", 0.25, 0.5, 0.1921], ["In", 0.5, 0.25, 0.1921], ["In", 0.75, 0.0, 0.1921], ["In", 0.5, 0.75, 0.1921], ["In", 0.75, 0.5, 0.1921], ["Sb", 0.125, 0.125, 0.1441], ["Sb", 0.375, 0.375, 0.1441], ["Sb", 0.125, 0.625, 0.1441], ["Sb", 0.375, 0.875, 0.1441], ["Sb", 0.625, 0.125, 0.1441], ["Sb", 0.875, 0.375, 0.1441], ["Sb", 0.625, 0.625, 0.1441], ["Sb", 0.875, 0.875, 0.1441], ["In", 0.0031, 0.998, 0.0951], ["In", 0.243, 0.2534, 0.0965], ["In", 0.9941, 0.5059, 0.0956], ["In", 0.2508, 0.7453, 0.0962], ["In", 0.5045, 0.0001, 0.098], ["In", 0.7455, 0.2511, 0.0948], ["In", 0.4955, 0.5085, 0.0941], ["In", 0.7484, 0.7494, 0.0949], ["Sb", 0.123, 0.3844, 0.0493], ["Sb", 0.3656, 0.1136, 0.0528], ["Sb", 0.1202, 0.8589, 0.0477], ["Sb", 0.3664, 0.6262, 0.0435], ["Sb", 0.6205, 0.3814, 0.044], ["Sb", 0.8792, 0.1291, 0.0484], ["Sb", 0.6232, 0.8781, 0.049], ["Sb", 0.8683, 0.6222, 0.0431], ["In", 0.9699, 0.2889, 0.0055], ["In", 0.2523, 0.9787, 0.0033], ["In", 0.0318, 0.7067, 0.998], ["In", 0.2447, 0.4927, 0.9933], ["In", 0.4451, 0.2814, 0.0148], ["In", 0.7799, 0.9772, 0.0061], ["In", 0.4623, 0.7904, 0.0025], ["In", 0.7582, 0.4874, 0.9921], ["O", 0.0294, 0.2716, 0.9499], ["O", 0.3797, 0.4625, 0.5151], ["O", 0.6934, 0.8444, 0.8218], ["Sc", 0.3674, 0.9174, 0.6483], ["O", 0.9889, 0.541, 0.5499], ["O", 0.3276, 0.2819, 0.8271], ["O", 0.7365, 0.0065, 0.7057], ["Sc", 0.01, 0.9258, 0.6195], ["O", 0.0245, 0.3543, 0.8678], ["Sc", 0.6487, 0.6779, 0.7348], ["O", 0.3806, 0.6435, 0.5522], ["Sc", 0.368, 0.5543, 0.8907], ["O", 0.4826, 0.2564, 0.5983], ["O", 0.8011, 0.7153, 0.9288], ["O", 0.2808, 0.2169, 0.6137], ["Sc", 0.1196, 0.1582, 0.933], ["O", 0.1573, 0.9186, 0.6382], ["O", 0.0374, 0.1132, 0.8872], ["O", 0.1511, 0.8627, 0.8385], ["O", 0.5275, 0.632, 0.6234], ["O", 0.9743, 0.5227, 0.9139], ["Ta", 0.9958, 0.4017, 0.573], ["O", 0.9815, 0.077, 0.5051], ["O", 0.3685, 0.8988, 0.9714], ["O", 0.1642, 0.1817, 0.5324], ["O", 0.3365, 0.2055, 0.7217], ["O", 0.9309, 0.6269, 0.6381], ["O", 0.8651, 0.3808, 0.9739], ["O", 0.5171, 0.5893, 0.8975], ["Sc", 0.4814, 0.8477, 0.743], ["Sc", 0.8474, 0.7351, 0.6615], ["O", 0.0066, 0.2375, 0.7915], ["Sc", 0.0073, 0.7459, 0.8442], ["O", 0.3637, 0.5101, 0.8291], ["Sc", 0.5966, 0.0252, 0.6864], ["Sc", 0.0755, 0.2239, 0.8473], ["O", 0.1524, 0.2151, 0.6726], ["Sc", 0.1569, 0.9371, 0.7001], ["O", 0.5922, 0.2116, 0.832], ["Ta", 0.2596, 0.666, 0.7059], ["Sc", 0.7272, 0.3837, 0.5967], ["O", 0.5642, 0.7109, 0.9717], ["O", 0.5656, 0.1772, 0.688], ["O", 0.3341, 0.3503, 0.982], ["Sc", 0.0501, 0.3691, 0.7611], ["O", 0.8285, 0.4246, 0.8768], ["Ta", 0.6335, 0.5676, 0.6486], ["O", 0.3563, 0.8521, 0.5047], ["Sc", 0.4631, 0.7378, 0.5887], ["O", 0.7664, 0.4198, 0.5328], ["Ta", 0.332, 0.3969, 0.7971], ["O", 0.2537, 0.6976, 0.8122], ["O", 0.9367, 0.6824, 0.7091], ["O", 0.3394, 0.5812, 0.6713], ["Ta", 0.6942, 0.545, 0.5409], ["O", 0.4302, 0.0886, 0.846], ["Sc", 0.7728, 0.7105, 0.8142], ["O", 0.6326, 0.2885, 0.9032], ["O", 0.5045, 0.919, 0.795], ["Sc", 0.0306, 0.6297, 0.5957], ["O", 0.8028, 0.2406, 0.8106], ["Ta", 0.64, 0.884, 0.6021], ["Sc", 0.0666, 0.991, 0.8544], ["Sc", 0.7423, 0.904, 0.7525], ["Sc", 0.587, 0.5827, 0.836], ["O", 0.9658, 0.9631, 0.5647], ["O", 0.1538, 0.649, 0.6611], ["O", 0.0708, 0.4857, 0.624], ["O", 0.0116, 0.4876, 0.7917], ["O", 0.3286, 0.0245, 0.605], ["O", 0.4769, 0.6962, 0.8315], ["Sc", 0.3861, 0.6555, 0.7853], ["O", 0.784, 0.751, 0.7553], ["O", 0.6149, 0.4384, 0.8504], ["Ta", 0.2798, 0.5494, 0.5438], ["O", 0.3942, 0.8624, 0.8726], ["O", 0.0934, 0.5995, 0.8547], ["Sc", 0.0801, 0.3422, 0.6591], ["O", 0.3265, 0.819, 0.5959], ["O", 0.802, 0.1509, 0.5473], ["O", 0.4291, 0.4187, 0.9065], ["O", 0.8922, 0.9207, 0.7373], ["O", 0.895, 0.8219, 0.8143], ["Ta", 0.304, 0.1463, 0.8637], ["Sc", 0.3937, 0.9584, 0.9167], ["O", 0.588, 0.4302, 0.5652], ["O", 0.5883, 0.5804, 0.5081], ["Sc", 0.4488, 0.3806, 0.5621], ["O", 0.7159, 0.5546, 0.5979], ["Ta", 0.8962, 0.8234, 0.927], ["O", 0.1629, 0.0803, 0.9765], ["O", 0.5766, 0.8087, 0.5617], ["O", 0.4446, 0.3473, 0.6806], ["O", 0.4887, 0.113, 0.7592], ["O", 0.2409, 0.4807, 0.9256], ["Sc", 0.8129, 0.9398, 0.8373], ["Sc", 0.43, 0.4873, 0.7068], ["O", 0.8555, 0.0807, 0.6432], ["Sc", 0.7485, 0.1073, 0.6035], ["O", 0.9039, 0.8824, 0.66], ["O", 0.7931, 0.9108, 0.8972], ["O", 0.7075, 0.0217, 0.9563], ["O", 0.6541, 0.0361, 0.8632], ["O", 0.981, 0.8762, 0.8828], ["Sc", 0.5803, 0.4372, 0.9071], ["Sc", 0.2291, 0.5213, 0.6324], ["O", 0.2768, 0.0299, 0.6811], ["O", 0.4375, 0.3821, 0.7597], ["O", 0.5023, 0.7004, 0.7516], ["O", 0.2808, 0.7961, 0.675], ["O", 0.3152, 0.4442, 0.5885], ["Sc", 0.9505, 0.7837, 0.7515], ["O", 0.6691, 0.6118, 0.7886], ["O", 0.2053, 0.2442, 0.8933], ["O", 0.3134, 0.7592, 0.7464], ["Ta", 0.0808, 0.0614, 0.5454], ["O", 0.776, 0.6563, 0.5278], ["O", 0.7266, 0.798, 0.6266], ["O", 0.6286, 0.0225, 0.6295], ["O", 0.0138, 0.7354, 0.9362], ["Sc", 0.5546, 0.074, 0.8081], ["O", 0.1981, 0.6213, 0.5865], ["O", 0.5058, 0.861, 0.6296], ["O", 0.8917, 0.6348, 0.8486], ["Sc", 0.1948, 0.7718, 0.6226], ["O", 0.5627, 0.552, 0.6993], ["O", 0.3331, 0.5571, 0.7456], ["O", 0.2203, 0.4027, 0.6691], ["O", 0.0188, 0.4171, 0.7064], ["Sc", 0.5354, 0.832, 0.8416], ["O", 0.1967, 0.4108, 0.7803], ["O", 0.158, 0.432, 0.5405], ["O", 0.5228, 0.0376, 0.9211], ["O", 0.6216, 0.8428, 0.7243], ["Sc", 0.7012, 0.3122, 0.8486], ["Sc", 0.2151, 0.3051, 0.5689], ["O", 0.9644, 0.3351, 0.5258], ["O", 0.5921, 0.8366, 0.9022], ["O", 0.4261, 0.0345, 0.5366], ["Sc", 0.1251, 0.5923, 0.9169], ["O", 0.052, 0.7803, 0.6008], ["Sc", 0.4772, 0.2456, 0.7304], ["O", 0.1979, 0.6141, 0.5028], ["O", 0.2719, 0.0414, 0.9007], ["O", 0.2425, 0.9607, 0.7544], ["Sc", 0.3487, 0.0533, 0.7325], ["Sc", 0.5382, 0.1739, 0.8863], ["O", 0.0946, 0.8319, 0.7327], ["Sc", 0.8134, 0.5749, 0.896], ["Sc", 0.193, 0.0938, 0.637], ["Sc", 0.2716, 0.7784, 0.8612], ["O", 0.7637, 0.0348, 0.7911], ["O", 0.0777, 0.0832, 0.5998], ["O", 0.724, 0.6461, 0.6797], ["Ta", 0.8898, 0.017, 0.6915], ["O", 0.0811, 0.3021, 0.5985], ["O", 0.8818, 0.3842, 0.6032], ["O", 0.6438, 0.4204, 0.6471], ["O", 0.7346, 0.9662, 0.5705], ["O", 0.3971, 0.2146, 0.9039], ["O", 0.1334, 0.5998, 0.9768], ["Sc", 0.0224, 0.5772, 0.6863], ["O", 0.3504, 0.2622, 0.5378], ["O", 0.6942, 0.5287, 0.9374], ["Sc", 0.6258, 0.6839, 0.9235], ["O", 0.946, 0.0427, 0.8219], ["O", 0.6961, 0.6501, 0.866], ["O", 0.6934, 0.2448, 0.6143], ["O", 0.2629, 0.6708, 0.9004], ["Sc", 0.1355, 0.5887, 0.793], ["O", 0.4521, 0.9597, 0.7014], ["O", 0.0356, 0.0241, 0.6844], ["Sc", 0.5667, 0.282, 0.6456], ["Sc", 0.2971, 0.2749, 0.6707], ["Sc", 0.9761, 0.4936, 0.8487], ["Ta", 0.8782, 0.139, 0.7868], ["Sc", 0.1887, 0.8277, 0.7778], ["Sc", 0.9382, 0.3757, 0.9186], ["Sc", 0.3175, 0.9308, 0.5547], ["O", 0.8894, 0.1327, 0.7323], ["Sc", 0.8485, 0.0011, 0.533], ["O", 0.8887, 0.8881, 0.9748], ["Ta", 0.654, 0.9657, 0.9108], ["O", 0.1434, 0.6081, 0.7321], ["O", 0.8547, 0.8995, 0.4887], ["O", 0.1761, 0.9619, 0.5361], ["O", 0.0564, 0.718, 0.7907], ["Sc", 0.394, 0.1479, 0.5772], ["O", 0.1852, 0.1109, 0.8333], ["Sc", 0.3135, 0.337, 0.9234]]}, "structure_after_r2scan": {"lattice_angstrom": [[13.113, 0.0, 0.0], [0.0, 13.113, 0.0], [0.0, 0.0, 34.132]], "sites_fractional": [["In", 0.9643, 0.9853, 0.4536], ["In", 0.2694, 0.2285, 0.4848], ["In", 0.0678, 0.5066, 0.4947], ["In", 0.2686, 0.7481, 0.4758], ["In", 0.4683, 0.9615, 0.4835], ["In", 0.8373, 0.2689, 0.5087], ["In", 0.4951, 0.503, 0.4716], ["In", 0.7926, 0.7543, 0.4793], ["Sb", 0.1425, 0.3661, 0.4377], ["Sb", 0.3833, 0.1113, 0.4315], ["Sb", 0.126, 0.8642, 0.4298], ["Sb", 0.3795, 0.6294, 0.4236], ["Sb", 0.6321, 0.359, 0.44], ["Sb", 0.852, 0.1568, 0.4302], ["Sb", 0.6286, 0.8648, 0.4403], ["Sb", 0.9016, 0.6059, 0.4365], ["In", 0.0056, 0.2562, 0.3855], ["In", 0.2475, 0.9981, 0.3839], ["In", 0.9952, 0.7405, 0.3836], ["In", 0.2469, 0.4956, 0.3839], ["In", 0.5061, 0.2552, 0.3859], ["In", 0.7387, 0.9981, 0.3872], ["In", 0.5104, 0.7593, 0.383], ["In", 0.7469, 0.4949, 0.3895], ["Sb", 0.125, 0.125, 0.3362], ["Sb", 0.375, 0.375, 0.3362], ["Sb", 0.125, 0.625, 0.3362], ["Sb", 0.375, 0.875, 0.3362], ["Sb", 0.625, 0.125, 0.3362], ["Sb", 0.875, 0.375, 0.3362], ["Sb", 0.625, 0.625, 0.3362], ["Sb", 0.875, 0.875, 0.3362], ["In", 0.0, 0.0, 0.2881], ["In", 0.25, 0.25, 0.2881], ["In", 0.0, 0.5, 0.2881], ["In", 0.25, 0.75, 0.2881], ["In", 0.5, 0.0, 0.2881], ["In", 0.75, 0.25, 0.2881], ["In", 0.5, 0.5, 0.2881], ["In", 0.75, 0.75, 0.2881], ["Sb", 0.125, 0.375, 0.2401], ["Sb", 0.375, 0.125, 0.2401], ["Sb", 0.125, 0.875, 0.2401], ["Sb", 0.375, 0.625, 0.2401], ["Sb", 0.625, 0.375, 0.2401], ["Sb", 0.875, 0.125, 0.2401], ["Sb", 0.625, 0.875, 0.2401], ["Sb", 0.875, 0.625, 0.2401], ["In", 0.0, 0.25, 0.1921], ["In", 0.25, 0.0, 0.1921], ["In", 0.0, 0.75, 0.1921], ["In", 0.25, 0.5, 0.1921], ["In", 0.5, 0.25, 0.1921], ["In", 0.75, 0.0, 0.1921], ["In", 0.5, 0.75, 0.1921], ["In", 0.75, 0.5, 0.1921], ["Sb", 0.125, 0.125, 0.1441], ["Sb", 0.375, 0.375, 0.1441], ["Sb", 0.125, 0.625, 0.1441], ["Sb", 0.375, 0.875, 0.1441], ["Sb", 0.625, 0.125, 0.1441], ["Sb", 0.875, 0.375, 0.1441], ["Sb", 0.625, 0.625, 0.1441], ["Sb", 0.875, 0.875, 0.1441], ["In", 0.003, 0.9982, 0.0951], ["In", 0.2444, 0.252, 0.0964], ["In", 0.9949, 0.506, 0.0951], ["In", 0.2499, 0.7454, 0.0958], ["In", 0.5069, 0.9983, 0.0977], ["In", 0.7448, 0.2517, 0.0949], ["In", 0.4961, 0.5079, 0.0939], ["In", 0.7489, 0.749, 0.0943], ["Sb", 0.1251, 0.3838, 0.0487], ["Sb", 0.3676, 0.1125, 0.0523], ["Sb", 0.1194, 0.8594, 0.0469], ["Sb", 0.3663, 0.6247, 0.0432], ["Sb", 0.6209, 0.3816, 0.0431], ["Sb", 0.8798, 0.1314, 0.0483], ["Sb", 0.6241, 0.8769, 0.0474], ["Sb", 0.8714, 0.6241, 0.0417], ["In", 0.97, 0.2903, 0.0047], ["In", 0.2545, 0.9782, 0.0035], ["In", 0.0342, 0.7085, 0.9956], ["In", 0.2459, 0.4924, 0.9923], ["In", 0.4471, 0.2796, 0.0139], ["In", 0.7796, 0.9815, 0.0055], ["In", 0.4625, 0.7872, 0.0018], ["In", 0.7598, 0.4882, 0.9917], ["O", 0.0325, 0.2745, 0.9497], ["O", 0.3855, 0.4629, 0.5148], ["O", 0.7066, 0.8484, 0.8212], ["Sc", 0.3734, 0.9168, 0.6484], ["O", 0.996, 0.5421, 0.5501], ["O", 0.3339, 0.2864, 0.8276], ["O", 0.7454, 0.0089, 0.7075], ["Sc", 0.0169, 0.9269, 0.6198], ["O", 0.0309, 0.3584, 0.8683], ["Sc", 0.6576, 0.6795, 0.734], ["O", 0.3857, 0.6481, 0.5492], ["Sc", 0.3778, 0.5551, 0.8912], ["O", 0.4875, 0.2584, 0.5979], ["O", 0.8065, 0.723, 0.928], ["O", 0.2874, 0.2162, 0.6127], ["Sc", 0.1246, 0.1623, 0.9332], ["O", 0.1657, 0.9193, 0.6382], ["O", 0.045, 0.1167, 0.8873], ["O", 0.1583, 0.862, 0.8394], ["O", 0.5329, 0.6306, 0.6218], ["O", 0.9814, 0.5281, 0.9139], ["Ta", 0.0017, 0.4033, 0.5738], ["O", 0.9858, 0.0767, 0.5045], ["O", 0.3687, 0.8966, 0.971], ["O", 0.1687, 0.1815, 0.5318], ["O", 0.3453, 0.2053, 0.7209], ["O", 0.938, 0.6271, 0.6379], ["O", 0.868, 0.3842, 0.9732], ["O", 0.5261, 0.5912, 0.8952], ["Sc", 0.4908, 0.8488, 0.7425], ["Sc", 0.8549, 0.7351, 0.6615], ["O", 0.0165, 0.2415, 0.7916], ["Sc", 0.0165, 0.7493, 0.8441], ["O", 0.3761, 0.5126, 0.8298], ["Sc", 0.6043, 0.0277, 0.6885], ["Sc", 0.0834, 0.2284, 0.8477], ["O", 0.1608, 0.215, 0.672], ["Sc", 0.1636, 0.9385, 0.7001], ["O", 0.596, 0.2163, 0.8293], ["Ta", 0.266, 0.6666, 0.7063], ["Sc", 0.7314, 0.3829, 0.5949], ["O", 0.561, 0.7087, 0.9692], ["O", 0.5744, 0.1797, 0.6876], ["O", 0.3334, 0.347, 0.9821], ["Sc", 0.0593, 0.3728, 0.7613], ["O", 0.8375, 0.4322, 0.876], ["Ta", 0.6393, 0.5683, 0.6475], ["O", 0.3599, 0.8538, 0.5041], ["Sc", 0.4691, 0.7384, 0.5876], ["O", 0.7734, 0.4193, 0.5311], ["Ta", 0.3407, 0.4009, 0.7974], ["O", 0.2632, 0.699, 0.8121], ["O", 0.9439, 0.6827, 0.7084], ["O", 0.3453, 0.5814, 0.6715], ["Ta", 0.7011, 0.5443, 0.5394], ["O", 0.4343, 0.093, 0.8437], ["Sc", 0.7809, 0.7117, 0.8138], ["O", 0.6406, 0.2902, 0.9007], ["O", 0.5143, 0.9214, 0.7946], ["Sc", 0.0383, 0.6311, 0.5958], ["O", 0.8113, 0.2419, 0.8094], ["Ta", 0.6451, 0.8844, 0.6026], ["Sc", 0.0803, 0.9961, 0.8543], ["Sc", 0.7529, 0.904, 0.7544], ["Sc", 0.5946, 0.5852, 0.8353], ["O", 0.9713, 0.9628, 0.5644], ["O", 0.1603, 0.6483, 0.6608], ["O", 0.0771, 0.4857, 0.6236], ["O", 0.0187, 0.491, 0.7916], ["O", 0.3361, 0.0244, 0.6047], ["O", 0.489, 0.7025, 0.8291], ["Sc", 0.3955, 0.6587, 0.7847], ["O", 0.7928, 0.7508, 0.7545], ["O", 0.6209, 0.4403, 0.8489], ["Ta", 0.2861, 0.551, 0.5437], ["O", 0.4029, 0.8645, 0.872], ["O", 0.1009, 0.6019, 0.8543], ["Sc", 0.088, 0.342, 0.6592], ["O", 0.332, 0.8193, 0.5952], ["O", 0.8105, 0.1501, 0.5475], ["O", 0.4391, 0.4224, 0.9099], ["O", 0.902, 0.9196, 0.7367], ["O", 0.9056, 0.8217, 0.812], ["Ta", 0.3102, 0.1484, 0.8635], ["Sc", 0.3973, 0.9581, 0.917], ["O", 0.594, 0.4301, 0.5623], ["O", 0.5976, 0.5822, 0.5055], ["Sc", 0.4543, 0.3807, 0.5614], ["O", 0.7198, 0.5551, 0.5962], ["Ta", 0.8997, 0.832, 0.9263], ["O", 0.1665, 0.0777, 0.975], ["O", 0.5823, 0.8106, 0.561], ["O", 0.4514, 0.348, 0.68], ["O", 0.4991, 0.1112, 0.7567], ["O", 0.2458, 0.4806, 0.9254], ["Sc", 0.8329, 0.9392, 0.8377], ["Sc", 0.436, 0.4873, 0.7065], ["O", 0.8613, 0.0798, 0.6432], ["Sc", 0.7536, 0.1072, 0.6039], ["O", 0.9099, 0.8831, 0.6596], ["O", 0.7964, 0.9206, 0.8971], ["O", 0.708, 0.0296, 0.9562], ["O", 0.6485, 0.044, 0.8633], ["O", 0.9802, 0.8836, 0.88], ["Sc", 0.5898, 0.4391, 0.9061], ["Sc", 0.2369, 0.5217, 0.6325], ["O", 0.2843, 0.0304, 0.6807], ["O", 0.444, 0.3832, 0.7593], ["O", 0.5094, 0.7003, 0.7484], ["O", 0.2883, 0.7953, 0.6746], ["O", 0.3222, 0.4466, 0.5879], ["Sc", 0.9601, 0.7826, 0.7512], ["O", 0.6768, 0.6142, 0.7878], ["O", 0.2111, 0.2468, 0.8931], ["O", 0.3212, 0.7606, 0.7464], ["Ta", 0.0853, 0.0604, 0.545], ["O", 0.7841, 0.6551, 0.5264], ["O", 0.7326, 0.7984, 0.6262], ["O", 0.6354, 0.021, 0.6312], ["O", 0.0189, 0.7461, 0.935], ["Sc", 0.5589, 0.0757, 0.8072], ["O", 0.2061, 0.6222, 0.5864], ["O", 0.5108, 0.8589, 0.6288], ["O", 0.8997, 0.6391, 0.8484], ["Sc", 0.2018, 0.7721, 0.6227], ["O", 0.5693, 0.5497, 0.6977], ["O", 0.3404, 0.559, 0.7457], ["O", 0.2285, 0.4018, 0.6679], ["O", 0.0293, 0.4187, 0.7064], ["Sc", 0.5456, 0.8365, 0.8415], ["O", 0.2046, 0.4163, 0.7813], ["O", 0.166, 0.4319, 0.5402], ["O", 0.5235, 0.0398, 0.9214], ["O", 0.6313, 0.8461, 0.725], ["Sc", 0.7051, 0.3134, 0.8462], ["Sc", 0.2202, 0.3042, 0.5686], ["O", 0.9733, 0.339, 0.5256], ["O", 0.6006, 0.8404, 0.9023], ["O", 0.4307, 0.0352, 0.5359], ["Sc", 0.1344, 0.5925, 0.9156], ["O", 0.0591, 0.7817, 0.601], ["Sc", 0.4855, 0.2471, 0.7301], ["O", 0.202, 0.6128, 0.5025], ["O", 0.2771, 0.0418, 0.8993], ["O", 0.2494, 0.9617, 0.7542], ["Sc", 0.3561, 0.0537, 0.7318], ["Sc", 0.5447, 0.1755, 0.8844], ["O", 0.1062, 0.8279, 0.7315], ["Sc", 0.8228, 0.5806, 0.8961], ["Sc", 0.2001, 0.0934, 0.6365], ["Sc", 0.2806, 0.7795, 0.861], ["O", 0.7807, 0.0345, 0.7926], ["O", 0.085, 0.082, 0.5993], ["O", 0.7305, 0.6466, 0.6786], ["Ta", 0.8962, 0.0168, 0.6917], ["O", 0.0871, 0.3024, 0.5985], ["O", 0.886, 0.3837, 0.6025], ["O", 0.6504, 0.421, 0.6452], ["O", 0.737, 0.9683, 0.5703], ["O", 0.4039, 0.2174, 0.9027], ["O", 0.1379, 0.6035, 0.9755], ["Sc", 0.0295, 0.5771, 0.6862], ["O", 0.3558, 0.2619, 0.537], ["O", 0.7017, 0.5326, 0.9366], ["Sc", 0.6322, 0.6861, 0.9226], ["O", 0.9628, 0.0457, 0.8208], ["O", 0.7039, 0.6526, 0.8653], ["O", 0.6971, 0.2446, 0.6128], ["O", 0.272, 0.6705, 0.8998], ["Sc", 0.1441, 0.5901, 0.7935], ["O", 0.4593, 0.9591, 0.7006], ["O", 0.0424, 0.0237, 0.6835], ["Sc", 0.5731, 0.2834, 0.6453], ["Sc", 0.3051, 0.274, 0.6698], ["Sc", 0.9808, 0.4963, 0.8482], ["Ta", 0.8904, 0.1415, 0.7866], ["Sc", 0.1975, 0.8285, 0.7777], ["Sc", 0.9442, 0.381, 0.9183], ["Sc", 0.3217, 0.932, 0.5547], ["O", 0.9, 0.1333, 0.7321], ["Sc", 0.8522, 0.0003, 0.5334], ["O", 0.8908, 0.8966, 0.974], ["Ta", 0.6564, 0.9719, 0.9106], ["O", 0.1506, 0.6092, 0.7323], ["O", 0.8567, 0.9004, 0.4879], ["O", 0.1807, 0.9619, 0.5348], ["O", 0.0663, 0.7199, 0.7908], ["Sc", 0.4006, 0.1486, 0.5768], ["O", 0.1916, 0.1146, 0.8324], ["Sc", 0.3208, 0.3384, 0.9232]]}, "definitions": "The barrier for holes is the channel's valence edge less the insulator's, and that for electrons is the insulator's conduction edge less the channel's. By our own rule, the glass's valence edge passes over one filled level for every 20 anions, which in oxides usually puts it 0.2 to 0.7 eV under the highest, and with nitrogen can put it further. Its conduction edge passes over up to as many empty levels that are spread over fewer than ten atoms.", "notes_on_the_results": {"caveats": ["The channel has next to no gap in this calculation, and any that the real one has would lower the barrier for electrons."]}, "run_times": ["r²SCAN and HSE06 on the channel's crystal in our DFT code (8 atoms): 59 s on 16 vCPUs (AMD EPYC).", "melt, quench and vibrations of the glass with PET-MAD, 6 runs (108 atoms): 968 to 3,310 s each on 4 vCPUs (AMD EPYC, Intel Xeon).", "r²SCAN relaxation of the glass in our DFT code, 6 runs (108 atoms): 245 to 1,300 s each on 16 vCPUs (AMD EPYC, Intel Xeon).", "levels of the glass in our DFT code, once with HSE06 and twice with dielectric-dependent PBE0, 6 runs (108 atoms): 256 to 630 s each on 16 vCPUs (AMD EPYC, Intel Xeon).", "melt and quench of the insulator on the channel with PET-MAD, 10 runs (278 atoms): 1,258 to 1,585 s each on 16 vCPUs (AMD EPYC).", "r²SCAN relaxation of the stack in our DFT code, 10 runs (278 atoms): 503 to 849 s each on 16 vCPUs (AMD EPYC, Intel Xeon)."]}